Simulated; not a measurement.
{"formula": "C2H8AgClN2O4", "space_group": "P2_1/c", "property": "effective masses", "method": {"name": "r²SCAN+rVV10 without spin–orbit coupling or phonons, as the bare bands' conductivity masses, averaged over each edge's carriers at 300 K", "program": "The DFT code and BoltzTraP2 26.3.1", "known_error": "We have no test on bands as narrow as its holes', whose masses depend strongly on the functional, and whose real carriers often hop as small polarons, while in our tests the electrons' masses of 12 semiconductors were 8% off HSE06's."}, "notes": ["The layers lie in the bc plane.", "A carrier's mass is the harmonic mean over directions.", "The distance to the next band is the least at one k-point, among the states within 0.1 eV of the edge.", "Coordinates of k are in the reciprocal axes of the conventional cell.", "The remaining notes are on the crystal's structure and ground state.", "r²SCAN+rVV10 puts Cu's and Ag's filled d levels too high, so such a compound's gap is typically 0.6 to 1.1 eV too narrow, and can close."], "structure": {"cell": {"a": 8.41, "b": 9.639, "c": 9.71, "beta": 124.12}, "sites": [["Ag", "4e", 0.1829, 0.0846, 0.1202], ["C", "4e", 0.3488, 0.1659, 0.9166], ["C", "4e", 0.3647, 0.1874, 0.477], ["O", "4e", 0.0525, 0.6518, 0.9652], ["O", "4e", 0.1836, 0.7048, 0.2481], ["O", "4e", 0.3004, 0.6804, 0.6065], ["O", "4e", 0.3696, 0.5813, 0.1742], ["N", "4e", 0.1852, 0.0903, 0.8996], ["N", "4e", 0.2037, 0.0992, 0.3512], ["H", "4e", 0.06, 0.1295, 0.801], ["H", "4e", 0.078, 0.1367, 0.3296], ["H", "4e", 0.1907, 0.5102, 0.3696], ["H", "4e", 0.219, 0.0043, 0.4033], ["H", "4e", 0.336, 0.1652, 0.798], ["H", "4e", 0.371, 0.1875, 0.5928], ["H", "4e", 0.4801, 0.1113, 0.0077], ["H", "4e", 0.4983, 0.1428, 0.5037], ["Cl", "4e", 0.2271, 0.6897, 0.1226]], "relaxed_in": "r²SCAN+rVV10", "starting_structure": "a measured one from the Crystallography Open Database"}, "values": {"electron_mass_mₑ": 1.6, "electron_masses_by_direction_mₑ": {"along c": 0.8, "along b": 2.0, "normal to the bc plane": 5.8}, "electron_mass_within_layers_mₑ": 1.1, "electron_density_of_states_mass_mₑ": 1.9, "effective_density_of_conduction_states_at_300_K_per_cm3": 6.4e+19, "conduction_bottom_at": "zone-boundary point k = (0.5, 0, 0)", "distance_to_the_next_conduction_band_eV": 0.16, "hole_mass_mₑ": 3.7, "hole_masses_by_direction_mₑ": {"along b": 2.5, "at 11° from c": 3.8, "at 11° from the normal to the bc plane": 7.3}, "hole_mass_within_layers_mₑ": 3.0, "hole_density_of_states_mass_mₑ": 3.6, "effective_density_of_valence_states_at_300_K_per_cm3": 1.7e+20, "valence_top_at": "Γ", "distance_to_the_next_valence_band_eV": 0.12}, "ground_state": {"method": "r²SCAN+rVV10", "program": "dft", "energy_above_hull_meV_per_atom": 617, "magnetic_order": "none"}, "notes_on_the_results": {"notes": ["The remaining notes are on the crystal's structure and ground state.", "Its volume ends 7% smaller than in the measured structure from which it began. The calculation leaves out thermal and zero-point expansion."]}, "run_times": {"this_property": ["r²SCAN+rVV10 single point with band energies, 5 runs (72 atoms, 16 k-points): from 26 s (bands at 32 k-points) to 90 s (bands at 320 k-points) on 16 vCPUs (AMD EPYC), summing to 5.5 min.", "BoltzTraP2, band interpolation and Boltzmann transport (72 atoms, 4 bands, 477 irreducible k-points): 4 s on 4 vCPUs (AMD EPYC).", "Together these used 88 vCPU-minutes."]}}